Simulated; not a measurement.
{"formula": "GeTaF7", "space_group": "P2_1/m", "property": "relaxed structure and formation energy", "method": {"name": "r²SCAN+rVV10", "program": "dft", "known_error": "On layered crystals in our tests, it missed measured formation enthalpies by 0.08 eV per atom and volumes by 1.9% on average; but in 131 F-rich crystals, r²SCAN+rVV10, mostly without a U, made every volume smaller than the measured one, by 6% on average. Its competing phases and elements may have used any of our builds. Put on one zero, their energies agreed within 0.13 meV per atom in nine of ten, but about one magnetic run in fifty ended in another state."}, "notes": ["The values with spin–orbit coupling rest on a further run, with no atom moved. All the others leave it out.", "The hull is built from a list of measured and predicted phases of these elements, in the same method. Most of those were relaxed by a learned potential and then loosely by DFT, which in a few left the potential's cell as it was.", "In our tests the cohesive energies of 22 transition metals missed by 0.4 eV per atom on average, and a compound carries its elements' errors in proportion.", "A label such as F1 counts that element's sites, in the structure's order.", "The gap of a halide in r²SCAN+rVV10 is typically 25 to 35% too narrow, by our tests."], "values": {"formation_energy_eV_per_atom": -3.061, "energy_above_hull_meV_per_atom": 5, "cohesive_energy_eV_per_atom": 5.13, "band_gap_eV": 4.87, "gap_is_direct": false, "least_direct_gap_eV": 4.91, "density_g_per_cm3": 5.53, "volume_Å3_per_atom": 12.91, "magnetic_order": "none", "formation_energy_with_spin_orbit_eV_per_atom": -3.058, "band_gap_with_spin_orbit_eV": 4.79, "least_direct_gap_with_spin_orbit_eV": 4.84, "dimensions_of_bonding": 2, "is_polar": false, "nearest_neighbours_Å": {"Ta–F": 1.87, "Ge–F": 1.92}, "neighbours": {"Ge": "4 F (1 at 1.92, 1 at 1.93 and 2 at 2.28 Å, the nearest two 86° apart) [GeF₄, all to one side, with angles of 80, 84, 86 and 158°]", "Ta": "7 F at 1.87 to 2.12 Å", "F1 and F2": "1 Ge at 1.92 to 1.93 Å and 1 Ta at 2.11 to 2.12 Å (Ge–F–Ta 144 to 163°)", "F3 and F5": "1 Ta at 1.87 Å", "F4": "1 Ta at 1.99 Å and 1 Ge at 2.28 Å (Ta–F–Ge 139°)"}, "shortest_distances_of_other_pairs_Å": {"Ge–Ta": 3.84}, "lowest_mixture_of_other_formulas": [{"formula": "TaF5", "space_group": "C2/m", "share_of_atoms": 0.667, "formation_energy_eV_per_atom": -3.488, "structure_is_from": "the Materials Project"}, {"formula": "Ge3F8", "space_group": "P2_1/c", "share_of_atoms": 0.306, "formation_energy_eV_per_atom": -2.425, "structure_is_from": "the Materials Project"}, {"formula": "Ge", "share_of_atoms": 0.028}], "energy_above_that_mixture_meV_per_atom": 5}, "structure": {"cell": {"a": 4.964, "b": 7.149, "c": 6.554, "beta": 92.58}, "sites": [["Ge", "2e", 0.1206, 0.25, 0.1687], ["Ta", "2e", 0.5538, 0.25, 0.6975], ["F", "2e", 0.3775, 0.25, 0.3977], ["F", "2e", 0.4289, 0.25, 1.0021], ["F", "2e", 0.8414, 0.25, 0.5228], ["F", "4f", 0.2088, 0.5635, 0.1592], ["F", "4f", 0.3137, 0.0485, 0.6944]], "relaxed_in": "r²SCAN+rVV10", "before_relaxation": {"source": "a guess, made by putting other elements into another crystal's structure, and relaxing or resizing it with learned potentials", "space_group": "P2_1/m", "cell": {"a": 5.079, "b": 7.217, "c": 6.632, "beta": 93.11}, "sites": [["Ge", "2e", 0.1399, 0.25, 0.1635], ["Ta", "2e", 0.5608, 0.25, 0.6919], ["F", "2e", 0.3868, 0.25, 0.3896], ["F", "2e", 0.4343, 0.25, 0.9941], ["F", "2e", 0.8413, 0.25, 0.5208], ["F", "4f", 0.21, 0.5647, 0.1621], ["F", "4f", 0.3241, 0.0514, 0.6841]]}}, "notes_on_the_results": {"notes": ["DFT reaches this structure both by itself and after a learned potential has taken the relaxation's first steps. No distortion of lower symmetry was looked for, except any that an order of spins or orbitals brings, so the crystal may be unstable against one.", "Through its 4 F, Ge shares corners with 4 Ta. Through its 7 F, Ta shares corners with 4 Ge.", "The strongest bonds, judged by their lengths, form layers, and the shortest contact between those is Ge–F at 2.76 Å.", "The formation energy is relative to diamond Ge, bcc Ta and F₂ molecules.", "Another structure of this formula, one built by analogy with a form of PbTaF₇, in space group P2_1, lies 5 meV per atom below the crystal, which counts as a tie, and has nearly the same volume.", "No moments survive from a start with parallel spins.", "The band gap is indirect, from a point near k = (0.21, 0, −0.27) to the zone-boundary point k = (0.5, 0, −0.5). The least direct gap lies at a point near k = (0.26, 0, −0.31). Here k is in the reciprocal axes of the conventional cell."]}, "run_times": {"relaxation_and_ground_state": ["The learned potential PET-MAD, first guess at the structure, which DFT may not use (18 atoms): 18 s on 4 vCPUs (AMD EPYC).", "r²SCAN+rVV10 single point, 2 runs (18 atoms): 7 s (24 k-points) and 16 s (40 k-points, spin-polarised) on 4 vCPUs (AMD EPYC).", "r²SCAN+rVV10 single point (18 atoms, 40 k-points, spin-polarised): 6 s on 16 vCPUs (AMD EPYC).", "r²SCAN+rVV10 relaxation, 4 runs (18 atoms): from 8 s (24 k-points, 5 steps) to 14 s (40 k-points, 10 steps) on 16 vCPUs (AMD EPYC), summing to 43 s.", "r²SCAN+rVV10 single point with band energies, 2 runs (18 atoms, 40 k-points): 7 s (bands at 38 k-points) and 10 s (bands at 110 k-points) on 16 vCPUs (AMD EPYC).", "r²SCAN+rVV10 single point with band energies (18 atoms, 40 k-points, bands at 11 k-points): 11 s on 4 vCPUs (AMD EPYC).", "r²SCAN+rVV10+SOC single point with band energies (18 atoms, 24 k-points, bands at 15 k-points): 11 s on 16 vCPUs (AMD EPYC).", "Together these used 24 vCPU-minutes."]}}